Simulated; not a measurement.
{"formula": "Co3Ga4", "space_group": "R-3m", "property": "phonon-limited electrical resistivity", "method": {"name": "An attempt at harmonic phonons and their coupling to each spin's electrons by linear response in PBEsol, without spin–orbit coupling", "program": "dft", "known_error": "It leaves out magnons and disorder of the spins, and in our tests it gave 0.24 to 0.79 times the measured resistivities of seven magnets that are ordered at 300 K, and Fe's current a polarisation of 21%, against 77% measured in a film (arXiv:2412.20531)."}, "notes": ["It's in PBEsol since we don't run r²SCAN's linear response on magnets.", "The remaining notes are on the crystal's structure and ground state.", "r²SCAN puts the magnetic metals Cr, Fe and Co too low in energy beside many of their compounds, so one that has been made can seem unstable, most of all where that element is among its competing phases."], "caution": "The crystal's structure or ground state is in some doubt; see the notes after the results.", "values": {"resistivity_300K_microohm_cm": null}, "structure": {"cell": {"a": 4.016, "c": 19.319}, "sites": [["Co", "3a", 0, 0, 0], ["Co", "6c", 0, 0, 0.2544], ["Ga", "6c", 0, 0, 0.1292], ["Ga", "6c", 0, 0, 0.3811]], "relaxed_in": "r²SCAN", "starting_structure": "a calculated one from the Alexandria database"}, "ground_state": {"method": "r²SCAN", "program": "dft", "energy_above_hull_meV_per_atom": 34, "magnetic_order": "antiferromagnetic"}, "notes_on_the_results": {"notes": ["No value is given. PBEsol loses its moments, so the response would be of another state than the ground state's. Either state may be the real one.", "The remaining notes are on the crystal's structure and ground state.", "DFT often gives a metal weak moments that the real one lacks, so this one's may not be real.", "In its magnetic order, a distortion shifts atoms by up to 0.01 Å, which is averaged out in the structure that is given."]}, "run_times": {"this_property": ["PBEsol single point (14 atoms, 54 k-points, spin-polarised): 14 s on 4 vCPUs (AMD EPYC).", "PBEsol single point, 2 runs (14 atoms, 490 k-points): 14 s and 24 s (spin-polarised) on 16 vCPUs (AMD EPYC).", "PBEsol relaxation (14 atoms, 224 k-points, 5 steps): 13 s on 16 vCPUs (AMD EPYC).", "Together these used 15 vCPU-minutes."]}}